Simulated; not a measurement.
{"formula": "ThNBr", "space_group": "P4/nmm", "property": "point defect", "of": {"defect": "interstitial Th"}, "method": {"name": "HSE06 supercell at one k-point, with the atoms held where r²SCAN+rVV10 left them after a search in PBEsol, and corrected for its size", "program": "VASP 6.6.1, with our DFT code for the band gap and the permittivities, and pydefect 0.10.1 for the correction"}, "notes": ["Charges from +4 to −2 were calculated, in a supercell of 48 atoms whose images lie 11.2 Å apart. There, at one mean-value k-point, away from Γ, VASP relaxed 21 defect structures with PBEsol, and then, with r²SCAN+rVV10, the best at each charge that the defect held. A relaxation stops, often at its first step in the second functional, once it is predicted to gain under 4 meV more in the first or 8 meV in the second, and that gain is counted. One that runs out of steps may have up to 50 meV left. The size correction (after Kumagai and Oba) uses a static permittivity of 11 to 25 by axis.", "VASP then ran HSE06 on seven of the defect's structures and on the perfect cell, with the atoms held. Those are the states that were stable in r²SCAN or might become so, with any other spin that lay lowest in PBEsol but that neither of the two could hold, and the hybrid hasn't tested any other charge. The valence-band top is the perfect cell's highest level, moved by r²SCAN's step from its k-point to the true top, and the gap of 3.6 eV is HSE06's by our DFT code. These values leave out spin–orbit coupling, which hardly changes the ground state's gap.", "Each charge's spin was chosen at a k-point that splits degenerate levels, and in PBEsol unless another came close there, so a higher one may be the true one. Only its likeliest places were calculated, so a lower one may have been missed. Only the nearest neighbours are listed, so longer bonds may be left out.", "The remaining notes are on the crystal's structure and ground state.", "The gap in r²SCAN+rVV10 is typically 20 to 30% too narrow, by our tests."], "caution": "Some of these results are doubtful; see the notes after them.", "values": {"host_band_gap_eV": 3.63, "stable_charges": [4, 3, 1, 0, -1, -2], "transition_levels": [{"charges": "+4/+3", "above_valence_band_eV": 1.22, "below_conduction_band_eV": 2.41}, {"charges": "+3/+1", "above_valence_band_eV": 2.2, "below_conduction_band_eV": 1.43}, {"charges": "+1/0", "above_valence_band_eV": 2.58, "below_conduction_band_eV": 1.04}, {"charges": "0/-1", "above_valence_band_eV": 3.1, "below_conduction_band_eV": 0.53}, {"charges": "-1/-2", "above_valence_band_eV": 3.46, "below_conduction_band_eV": 0.17}]}, "structure": {"origin_choice": 2, "cell": {"a": 4.093, "c": 7.585}, "sites": [["Th", "2c", 0.25, 0.25, 0.1514], ["N", "2a", 0.75, 0.25, 0], ["Br", "2c", 0.25, 0.25, 0.6334]], "relaxed_in": "r²SCAN+rVV10", "starting_structure": "a calculated one from the Materials Project"}, "ground_state": {"method": "r²SCAN+rVV10", "program": "our DFT code", "energy_above_hull_meV_per_atom": 0, "magnetic_order": "none"}, "notes_on_the_results": {"notes": ["As the Fermi level rises through the gap, the defect's charge goes from +4 to +3, then +1, then 0, then −1, then −2. (+4/+3) lies 1.22 eV above the valence-band top and 2.41 eV below the conduction-band bottom. (+3/+1) lies 2.20 eV above the valence-band top and 1.43 eV below the conduction-band bottom. It takes more than one electron at once (negative U), and there the charge +2 lies 0.88 eV higher. (+1/0) lies 2.58 eV above the valence-band top and 1.04 eV below the conduction-band bottom. (0/−1) lies 3.10 eV above the valence-band top and 0.53 eV below the conduction-band bottom. (−1/−2) lies 3.46 eV above the valence-band top and 0.17 eV below the conduction-band bottom.", "Counting from the valence-band top, the study from r²SCAN+rVV10's energies, in the same gap, has (+4/+3) at 1.29 eV; (+3/+1) at 2.28 eV; (+1/0) at 2.64 eV; (0/−1) at 2.99 eV; (−1/−2) at 3.40 eV.", "At a charge of +4, it has 1 N at 2.17 Å and 4 Br at 2.74 to 2.82 Å, and 2 Br atoms have moved 0.7 Å away from it. At a charge of +3, with one unpaired electron and 56% of the atoms' spin on one Th, it has 1 N at 2.20 Å and 4 Br at 2.78 to 2.87 Å, and 2 Br atoms have moved 0.8 Å away from it. At a charge of +1, with three unpaired electrons and 60% of the atoms' spin on one Th, it has 6 Br at 2.68 to 3.14 Å, and 2 Br atoms have moved 1.0 Å away from it. At a charge of 0, with two unpaired electrons and 58% of the atoms' spin on one Th, it has 6 Br at 2.70 to 3.16 Å, and 2 Br atoms have moved 1.0 Å away from it. At a charge of −1, with one unpaired electron and 59% of the atoms' spin on one Th, it has 6 Br at 2.73 to 3.17 Å and 2 Th at 3.26 Å, and 2 Br atoms have moved 1.1 Å away from it.", "Where Th has a partly filled d or f shell, its levels are less sure, since its structures and spins come from semilocal functionals, and a hybrid too can misplace such a shell. Much of the conduction-band bottom lies on Th, whose 5f levels r²SCAN+rVV10 misplaces, so the defect's levels are less sure than usual. That near the conduction-band bottom, and at so high a charge, (−1/−2) may not lie in the gap at all, given the error of the correction for the cell's size.", "HSE06 often makes so wide a gap too narrow, by a few tenths of an eV or, in the widest, by over 2 eV, so levels may lie further from one edge or both than is given, and one just inside the true gap may be missed.", "The remaining notes are on the crystal's structure and ground state.", "The crystal's strongest bonds, judged by their lengths, formed layers before its relaxation, and now form a three-dimensional network."], "on_the_method": {"known_error": "This sort of defect wasn't checked systematically, but donors' levels deeper than 0.1 eV were 0.3 eV from measured ones on average, and anion vacancies' 0.5 eV."}}, "run_times": {"this_property": ["Our DFT code, r²SCAN single point, 2 runs (6 atoms): 5 s (64 k-points) and 7 s (294 k-points) on 4 vCPUs (AMD EPYC).", "Our DFT code, r²SCAN single point with band energies, 2 runs (6 atoms, 64 k-points): 6 s (bands at 10 k-points) and 8 s (bands at 67 k-points) on 4 vCPUs (AMD EPYC).", "Our DFT code, HSE06 single point with band energies (6 atoms, 64 k-points, bands at 1 k-point): 24 s on 16 vCPUs (AMD EPYC).", "Our DFT code, r²SCAN single point with band energies (6 atoms, 144 k-points, bands at 4 k-points): 8 s on 4 vCPUs (AMD EPYC).", "Our DFT code, r²SCAN DFPT Γ-point phonons, permittivity and Born charges with their ground state (6 atoms, 64 k-points, further k-points of its own for the field's response): 33 s on 4 vCPUs (AMD EPYC).", "pydefect, finite-size charge corrections, 31 runs: 2 to 4 s each on 4 vCPUs, summing to 69 s.", "Its runs, timed or not, include those on the perfect crystal, and the semilocal search for the defect's structures."]}}